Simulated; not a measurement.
{"formula": "Y2O2(SO4)", "space_group": "C2/c", "property": "Bader charges", "method": {"name": "r²SCAN, with Bader's analysis of the density", "program": "our DFT code", "known_error": "In our tests on over 100 crystals, our DFT code's and VASP's mean charges of an element differed by 0.01 e in the median, and by about 0.3 e at most, in perchlorates, where our DFT code's match a calculation with all the electrons."}, "notes": ["A Bader charge is not an oxidation state: in a salt it's usually smaller, and in an alloy it also counts how the atoms share the space.", "Our own script averages the atoms' charges, and gives any maximum of the density on a bond between two like atoms of a non-metal or metalloid to those atoms.", "The remaining notes are on the crystal's structure and ground state.", "The gap in r²SCAN is typically 20 to 30% too narrow, by our tests."], "structure": {"cell": {"a": 13.374, "b": 4.154, "c": 8.022, "beta": 108.01}, "sites": [["Y", "8f", 0.1718, 0.0092, 0.0847], ["S", "4e", 0, 0.4443, 0.25], ["O", "8f", 0.0002, 0.2322, 0.3996], ["O", "8f", 0.095, 0.3557, 0.7986], ["O", "8f", 0.2453, 0.4807, 0.623]], "relaxed_in": "r²SCAN", "starting_structure": "a calculated one from the Open Quantum Materials Database"}, "values": {"mean_charges_e": {"Y": 2.27, "S": 4.1, "O": -1.44}, "mean_basin_volumes_Å3": {"Y": 12.5, "S": 3.2, "O": 12.9}}, "ground_state": {"method": "r²SCAN", "program": "our DFT code", "energy_above_hull_meV_per_atom": 0, "magnetic_order": "none"}, "run_times": {"this_property": ["Our DFT code, r²SCAN single point with Bader charges (18 atoms, 200 k-points): 12 s on 16 vCPUs (AMD EPYC)."]}}